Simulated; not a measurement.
{"film": "amorphous In–Ga–Zn oxide (In:Ga:Zn = 2:3:1)", "defect": "one added F", "series": "Added F atoms in amorphous In–Ga–Zn oxide (In:Ga:Zn = 2:3:1), from site to site", "method": "Plane-wave PAW DFT in our DFT code, at the one k-point (¼, ¼, ¼) and at the film's own fixed lattice. r²SCAN found the structures, with the middle of a smooth cutoff at 330 eV in the searches and then at 540 eV. HSE06, DD-PBE0 and HISS are single points at those structures, at 510 eV. DD-PBE0 has 1/ε∞ = 0.282 of exact exchange, by the film's calculated ε∞, and HISS is a double range-separated hybrid. An even number of electrons was relaxed without spin, and then tested for a lower magnetic state in r²SCAN, but not in the hybrids. \"HSE06, relaxed\" is no single point, but has each structure converged again in HSE06. At each charge DFT relaxed starting structures about the site. Where a first round of those gave a form of the wanted sort, with an even number of electrons, a learned potential proposed more. The lowest form of that sort was taken, which needn't be the lowest in the cell. Where hops were searched, it then settled, step by step, into any lower minimum that it reaches with its charge kept, either over less than 0.2 eV or, if that minimum is no hop away, by a way no higher than its lowest hop. The film wasn't annealed about it. Only the ion F⁻ was searched, between the film's atoms or in the place of an O that it pushes out. The first starts lay within about 3.5 Å of the chosen O, and were followed wherever they relaxed to. A formation energy has the Fermi level at the same method's conduction edge, counts F from ½F₂ at rest, and has Kumagai and Oba's correction for a charge's images. The edges are from a 2×2×2 mesh through Γ. Electrons that spread over more than a quarter of the atoms are the band's, and give no value. Atoms' charges and spins, lengths and harmonic wavenumbers are r²SCAN's, the last with all but the defect's own atoms held. A free energy adds the ideal gases, those atoms' modes and an O₂'s spin states, less the chosen O's three modes for each O of the film that those atoms include or replace, and no other change in the film's vibrations or edges. To see whether the glass itself had relaxed, each of r²SCAN's forms was undone and relaxed, which can miss a gain. A form one hop away wasn't, and may include one. It's the end of a hop that was recorded, and others may end lower. In, Ga and Zn count as bonded to O, F or N within 2.65, 2.35 and 2.5 Å, and to Cl within 0.35 more. Two anions are bonded within 2.1 Å, or 2.3 with Cl. A metal's count of O leaves out an added O₂. Its bond to O is broken or made if it passes that length by 0.15 Å on both sides. Coordinates are in Å from the middle of the defect's anions, or from the O that has most of a lone hole, as are a form's distances to the chosen site and to other forms. The film's change leaves out any atom that is added or taken out, with its bonds.", "film's_making": "The film is modelled by 8 cubic, periodic and stoichiometric cells of 174 atoms, with no surface and no hydrogen of their own. A learned potential cooled each from a melt, at 10 K/ps from 1,900 to 700 K, at no pressure. r²SCAN relaxed the cells to zero pressure, though a cube keeps a shear stress of about 1 GPa, and aged them: it put a vacancy (neutral, and +2) or a proton at each O, or a hydride beside each metal atom, relaxed, undid that and relaxed again, and kept any form that was over 0.04 eV lower with no O–O or metal–metal bond. A wider search can still find lower ones. A sputtered or ALD film isn't made so, and its structure may differ.", "known_errors": "At 30 sites of ten such defects in three compositions, r²SCAN's search was repeated with up to twice the starts and other random shakes. Of their 55 forms, 51 kept their energy within 0.05 eV. The other four differed by 0.3 to 0.5 eV (20 to 35% of r²SCAN's mean gap), two each way, so a search can miss a lower form. In cells four times as large, relaxed again in r²SCAN at the lower cutoff and with no new search, 55 formation energies moved by 0.13 eV, and 39 levels by 0.12 (root mean squares; both about 9% of that gap). Those of charged added O, of two holes and of two trapped electrons moved by up to 0.5. At the same structures, 16 r²SCAN levels differed in VASP by 0.04 eV, and 47 formation energies by 0.08 (root mean squares; 3 and 6% of that gap).", "lab_check": "No energy or level of this defect in an amorphous film was compared with a measurement, so those and their trends with composition are unchecked. In crystals, the enthalpies of making ZnF₂ and GaF₃ from their metals' oxides and F₂, with O₂ given off, were compared with measured ones, at 298 K and with r²SCAN's harmonic modes. HSE06's were 2.5% off (0.05 eV for each F; a root mean square), within our bar of 0.2 eV, r²SCAN's and DD-PBE0's 3%, and HISS's 6%. HSE06's gap of amorphous InGaZnO₄ is 21% under measured ones, and DD-PBE0's and HISS's are 8 to 9% over.", "cell": {"atoms": "In24 Ga36 Zn12 O102", "side_Å": 12.95, "film's_density_g/cm³": 5.81}, "site": "cell 5, site 122, an O that was chosen at random, apart from its cell's others", "cell's_gap_eV": {"r²SCAN": 1.56, "HSE06": 2.67, "DD-PBE0": 3.69, "HISS": 3.62, "HSE06, relaxed": 2.74}, "calculated_static_permittivity_in_the_correction": 12.9, "charges": [{"charge": "−1", "starting_structures": "54", "it_is": "a fluoride ion", "its_anions": [{"atom": "F", "its_metals_(and_how_many_O_each_has)": "Ga at 1.98 Å (5 O), In at 2.19 Å (5 O)", "Bader_charge_e": -0.82}], "from_the_chosen_site_Å": 6.67, "film's_change": {"furthest_move": "O by 0.36 Å", "bonds_broken": "1 Zn–O"}, "atoms_within_3.5_Å_xyz": "F 0.00 0.00 0.00; Ga 0.70 -1.81 -0.36; In -0.19 1.37 1.69; O -1.91 0.09 -1.71; O 2.20 -0.83 -1.07; O -1.00 -2.40 0.50; O -1.91 0.05 1.87; O 1.91 1.33 1.39; Ga -1.17 1.81 -1.67; O 1.42 -1.81 1.49; In -2.55 -1.02 0.09; In 2.35 1.30 -0.88; O 0.64 1.89 -2.02; O -1.00 2.68 0.03; O 0.19 -2.03 -2.24; In -0.49 -1.78 2.53", "its_own_atoms'_wavenumbers_cm⁻¹": [402, 292, 256], "formation_energy_eV": {"r²SCAN": -3.41, "HSE06": -3.3, "DD-PBE0": -3.77, "HISS": -3.89, "HSE06, relaxed": -3.32}, "of_which_the_images'_correction_in_r²SCAN_eV": 0.1, "to_add_for_a_free_energy_eV": {"against": "1 bar of F₂", "100 °C": 0.34, "250 °C": 0.46}}], "note_on_the_runs": "A run of rough relaxations has up to four, with the time of all and the steps of the longest.", "run_times": ["rough r²SCAN relaxations of a search, in our DFT code, 17 runs (174 to 175 atoms): 76 to 1,468 s each on 4 vCPUs (AMD EPYC, Intel Xeon).", "relaxations with a learned potential, and not DFT (175 atoms): 8 s on one shared H100.", "r²SCAN relaxation and single point, in our DFT code, 2 runs (174 to 175 atoms): 567 to 610 s each on 8 vCPUs (Intel Xeon).", "single points in HSE06, DD-PBE0, HISS, with the search for lower states, in our DFT code (175 atoms): 42 s on one H100.", "HSE06 relaxation and single point, in our DFT code (175 atoms): 29 s on one H100.", "r²SCAN force constants by finite differences, in our DFT code, 2 runs (174 to 175 atoms): 400 to 429 s each on 8 vCPUs (AMD EPYC, Intel Xeon).", "the molecule F₂ in each method, with its modes, in our DFT code (2 atoms): 118 s on 8 vCPUs (AMD EPYC).", "single points in HSE06, DD-PBE0, HISS, with the search for lower states, in our DFT code (174 atoms): 2,368 s on 16 vCPUs (Intel Xeon).", "HSE06 relaxation and single point, in our DFT code (174 atoms): 868 s on 16 vCPUs (Intel Xeon).", "single points in r²SCAN, HSE06, DD-PBE0, HISS, with the search for lower states, in our DFT code (174 atoms): 2,927 s on 32 vCPUs (AMD EPYC).", "single points in HSE06, with the search for lower states, in our DFT code (174 atoms): 46 s on one H100."]}